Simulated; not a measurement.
{"compound": "Nb2Cl10", "formula": "Cl10Nb2", "g_per_mol": 540.3, "ligands_with_charges_guessed_from_their_bond_lengths": {"Cl": "[Cl-], bound 8 by 1 Cl, 2 by 1 Cl to 2 metal atoms"}, "crystal": "The start is a measured structure (Cotton et al., 1991, Acta Crystallographica C (39,1983-) 47 2435; COD 2020249). As it's used here, it's in P2_1/c and is made of molecules, with 2 Cl10Nb2 in a primitive cell.", "method": "Plane-wave PAW DFT in VASP 6.6.1, at 520 eV, without spin–orbit coupling. rev-vdW-DF2 relaxed the crystal, with its cell and in its starting symmetry unless a mode at Γ proved clearly unstable, and the free molecule. r²SCAN-D4, r²SCAN+rVV10 and, in all but the dearest crystals, PBE0-D4 are single points on those structures. The compound is taken to stay this crystal and to evaporate whole: melting, other crystal forms, the loss of a ligand and decomposition weren't calculated, so a value doesn't show that it can be sublimed. Each molecule is in a cube that keeps it over 9 Å from its images, with a dipole correction. The crystal's k-mesh is 2×2×2 for its energies, in a primitive cell of 7.8×8.0×10.2 Å. PBE0's exact exchange is cut off at 7 Å in both phases. No other size of molecule was tried in the vapour. Every method shares rev-vdW-DF2's harmonic vibrations. The crystal has no thermal expansion or disorder, which overstates the entropy of sublimation and the pressure. The gas is ideal, with one conformer and any mirror image. Above its melting point the real pressure is the liquid's, which is lower. The vibrations come from finite differences, of 0.015 Å in the gas and 0.015 Å in the crystal, in a cell of 48 atoms at one k-point, with Phonopy and no dipole–dipole correction. Imaginary modes count as real, and none as under 8 cm⁻¹.", "known_errors": ["In a check against measurements, rev-vdW-DF2 met our marks for enthalpies and temperatures, but missed our mark for changes between like compounds. They're mostly halides, carbonyls, cyclopentadienyls and β-diketonates, with no amide or alkoxide. Some vibrations, single points and gases' shapes were redone after its first scores.", "On 69 measured crystals the enthalpy's mean error was 13% in rev-vdW-DF2, 13% in r²SCAN-D4, 19% in r²SCAN+rVV10 and 11% in PBE0-D4, with biases of +8%, +3%, +17% and +3%. Part of that is the measurements', as two of one compound differ by 13% on average, in the 39 that have several. In rev-vdW-DF2 the change between 92 like pairs was off by 14 kJ/mol (81% of its mean size), with the right sign in 40 of the 53 changes of 10 kJ/mol or more.", "On 29, the kelvins at which a measured pressure is reached were off by 8%, 12%, 8% and 12%, in that order of methods, and the pressures by a mean 1.0, 1.6, 1.0 and 1.7 powers of ten. For the 16 metal-organics, hypothetical packings included, log10 of the calculated pressure over the measured one averaged +1.2, +1.9, +0.1 and +2.4, and 9 M(acac)3's entropies of sublimation were 12 to 20% too high, which r²SCAN+rVV10's high enthalpies offset.", "Hypothetical packings were off by 24% in 25 enthalpies and 15% in 6 temperatures, in rev-vdW-DF2. The worst temperature, ZrBr4's, was off by -44%.", "A second DFT program, our DFT code, repeated 44 early crystals' static energies on the same structures. It differed by a mean 1.5% in r²SCAN+rVV10, but was always lower in rev-vdW-DF2: by 4 to 7% for compounds with carbon, and by up to 18% for halides.", "In small crystals, 680 eV (six tested) or finer grids (five) moved the static energies by 0.6% at most. Another 3 Å on the least vacuum and the mesh's least repeat (eleven) moved them by up to 0.3%, or 2% in SbI3. A larger cell for the vibrations moved six crystals' entropies by up to 1.6%, and their lowest optical modes by up to 7%, but in 39 whose first cell had forces of over 0.04 eV/Å it moved the entropy by up to 6%, and in 17 of those a low mode by 10 to 58%. ", "For a random 30 early molecules of over 35 atoms, a longer search of the gas's shapes, from another seed, gained at most 0.6 kJ/mol (0.3% of the static energy). "], "spin": {"net_unpaired_electrons": "0", "about": "No other spin of the crystal's own molecule was calculated. The monomer's spin was chosen separately."}, "sublimation": [{"change": "Nb2Cl10, crystal → Nb2Cl10, gas", "static_energy_kJ_per_mol": {"rev-vdW-DF2": 121.6, "r²SCAN-D4": 96.4, "r²SCAN+rVV10": 121.3, "PBE0-D4": 106.5, "range": "25.2 kJ/mol, 23% of their mean size"}, "enthalpy_at_298_K_kJ_per_mol": {"rev-vdW-DF2": 116.6, "r²SCAN-D4": 91.4, "r²SCAN+rVV10": 116.2, "PBE0-D4": 101.5, "range": "25.2 kJ/mol, 24% of their mean size"}, "entropy_at_298_K_and_1_bar_J_per_mol_K": 202, "zero_point_change_kJ_per_mol": -2.2}, {"change": "1/2 Nb2Cl10, crystal → NbCl5 (the monomer), gas", "static_energy_kJ_per_mol": {"rev-vdW-DF2": 85.5, "r²SCAN-D4": 71.0, "r²SCAN+rVV10": 87.8, "PBE0-D4": 75.3, "range": "16.8 kJ/mol, 21% of their mean size"}, "enthalpy_at_298_K_kJ_per_mol": {"rev-vdW-DF2": 80.6, "r²SCAN-D4": 66.2, "r²SCAN+rVV10": 83.0, "PBE0-D4": 70.5, "range": "16.8 kJ/mol, 22% of their mean size"}, "entropy_at_298_K_and_1_bar_J_per_mol_K": 185, "zero_point_change_kJ_per_mol": -2.3}], "vapour_pressure_over_the_crystal": {"°C": [0, 25, 50, 100], "log10_Pa": {"rev-vdW-DF2": [-0.7, 0.6, 1.6, 3.4], "r²SCAN-D4": [2.0, 3.1, 4.0, 5.4], "r²SCAN+rVV10": [-1.2, 0.1, 1.3, 3.0], "PBE0-D4": [1.2, 2.3, 3.3, 4.8], "range": [3.2, 3.0, 2.7, 2.4]}, "K_at_which_it_is_133_Pa_(1_Torr)": {"rev-vdW-DF2": 336, "r²SCAN-D4": 275, "r²SCAN+rVV10": 345, "PBE0-D4": 293, "range": "70 K, 22% of their mean size"}, "share_of_the_molecules_there": {"Nb2Cl10": {"rev-vdW-DF2": 2e-05, "r²SCAN-D4": 0.00013, "r²SCAN+rVV10": 7.2e-05, "PBE0-D4": 2.3e-05}, "NbCl5 (the monomer)": {"rev-vdW-DF2": 1.0, "r²SCAN-D4": 1.0, "r²SCAN+rVV10": 1.0, "PBE0-D4": 1.0}}}, "parts_of_the_first_static_energy_kJ_per_mol": {"parting_the_rigid_molecules_in_rev-vdW-DF2": 122.0, "their_relaxing_in_the_gas_in_rev-vdW-DF2": -0.4, "the_D4_term_of_r²SCAN-D4": 63.1, "the_D4_term_of_PBE0-D4": 127.4}, "in_rev-vdW-DF2": {"mean_bonds_Å": {"measured": {"Nb–Cl": 2.368}, "relaxed_crystal": {"Nb–Cl": 2.387}, "gas": {"Nb–Cl": 2.386}}, "crystal": {"density_g_per_cm3": 2.832, "short_contacts_between_molecules_Å": {"Cl···Cl": 3.44, "Nb···Cl": 4.34}, "lowest_optical_modes_at_Γ_cm-1": "41 43 44 45 46 49 53 54 57 65 65 71", "space_group": "P2_1/c", "hall_symbol": "-P 2ybc", "cell_Å_and_degrees": [7.795, 10.163, 11.132, 90.0, 134.065, 90.0], "fractional_sites": "Nb 0.2809 0.6405 0.3348; Cl 0.9273 0.6228 0.0643; Cl 0.1070 0.6177 0.4380; Cl 0.3219 0.8622 0.3685; Cl 0.5068 0.6243 0.2705; Cl 0.3203 0.3883 0.3599"}, "gas": {"Nb2Cl10": {"search": "The learned potential OrbMol-v2 relaxed 8 shaken starts, with any groups turned, and no other isomer tried. DFT relaxed the shape that it has in the crystal's start, and the potential's lowest. They ended within 0.3 kJ/mol.", "ligand_atoms_at_bonding_distance": "Nb has 6 Cl (×2)", "dipole_D": 0.0, "symmetry_within_0.3_Å": {"symmetry_number": 4}, "lowest_modes_cm-1": "39 48 50 51 85 92 94 98 118 119 129 142", "structure_Å": "Nb -0.743 1.549 1.015; Nb 0.743 -1.549 -1.015; Cl -2.796 2.509 0.827; Cl -1.471 -0.084 2.488; Cl 0.257 2.784 2.641; Cl 0.169 2.798 -0.709; Cl 2.796 -2.509 -0.827; Cl 1.471 0.084 -2.488; Cl -0.257 -2.784 -2.641; Cl -0.169 -2.798 0.709; Cl -1.384 -0.125 -0.823; Cl 1.384 0.125 0.823"}, "NbCl5 (the monomer)": {"search": "The learned potential OrbMol-v2 relaxed 32 shaken starts, with its groups turned and its ligands swung about the metal. DFT relaxed the shape that it has in the crystal's start, and the potential's lowest. They ended within 0.3 kJ/mol.", "net_unpaired_electrons": 0, "ligand_atoms_at_bonding_distance": "Nb has 5 Cl", "dipole_D": 0.0, "symmetry_within_0.3_Å": {"symmetry_number": 6}, "lowest_modes_cm-1": "57 57 141 141 170 176 176 312 379 386 419 419", "structure_Å": "Nb 0.000 0.000 0.000; Cl -1.064 -1.693 1.091; Cl -1.044 1.089 -1.707; Cl 0.882 -1.531 -1.516; Cl -0.882 1.531 1.516; Cl 2.108 0.604 0.616"}}}, "run_times": ["r²SCAN single point on a molecule, to choose its spin, in VASP, 3 runs (6 to 12 atoms): 49 to 208 s each on 16 vCPUs (AMD EPYC).", "rev-vdW-DF2 relaxation of a crystal and its cell in VASP (24 atoms): 325 s on 16 vCPUs (AMD EPYC).", "rev-vdW-DF2 force constants of a crystal by finite differences in VASP (48 atoms): 1,350 s on 16 vCPUs (AMD EPYC).", "phonons and free energies from the force constants, in Phonopy (24 atoms): 2 s on 4 vCPUs (AMD EPYC).", "single points on a crystal, up to r²SCAN+rVV10, in VASP (24 atoms): 111 s on 16 vCPUs (AMD EPYC).", "single points on a crystal, up to PBE0, in VASP (24 atoms): 927 s on 16 vCPUs (AMD EPYC).", "rev-vdW-DF2 single point on a molecule in its crystal's shape, in VASP (12 atoms): 71 s on 16 vCPUs (AMD EPYC).", "a search of a molecule's shapes, with the learned potential OrbMol-v2, 2 runs (6 to 12 atoms): 10 to 18 s each on 8 vCPUs (AMD EPYC, Intel Xeon).", "rev-vdW-DF2 relaxation of a molecule in VASP, 4 runs (6 to 12 atoms): 356 to 705 s each on 16 vCPUs (AMD EPYC, Intel Xeon).", "rev-vdW-DF2 force constants of a molecule by finite differences in VASP, 2 runs (6 to 12 atoms): 520 to 907 s each on 16 vCPUs (AMD EPYC, Intel Xeon).", "single points on a molecule, up to r²SCAN+rVV10, in VASP, 2 runs (6 to 12 atoms): 177 to 394 s each on 16 vCPUs (AMD EPYC).", "single points on a molecule, up to PBE0, in VASP, 2 runs (6 to 12 atoms): 90 to 150 s each on 16 vCPUs (AMD EPYC)."]}